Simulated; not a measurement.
{"step": "SiFCH3* → SiCH3* + F*", "face": "ZrSi₂(021)", "about": "Part of a network of reactions for the thermal atomic layer deposition of ZrSi2 on itself. The slab was cut from the crystal at rev-vdW-DF2's lattice (a = 3.698, b = 14.789, c = 3.674 Å), and is 8.9 Å thick, with its lowest 56% of atoms held and Si outermost. In rev-vdW-DF2 it had the lowest surface energy, by only 2.8%, of 36 endings of 9 low-index faces that aren't polar, each in its smallest cell, at chemical potentials midway between those of the film's equilibria with its two neighbouring solids. In rev-vdW-DF2's tests of this slab with Cl, CO and an adatom, a finer k-mesh than the energies' moved an energy of adsorption by up to 0.02 eV (1.3%), a wider cell (where the site was the same) by 0.03 eV (2.3%), and more held layers by 0.10 eV (7.1%), where the percentages are of those energies' mean size. By rev-vdW-DF2's static energies this ending would take up more Si even at the film's Si-poor limit, so a lone fragment here binds to a face that would probably be partly covered.", "method": "Plane-wave PAW DFT in our DFT code. rev-vdW-DF2 made the structures and vibrations, from starts that learned potentials proposed, and r²SCAN+rVV10, optB88-vdW and RPBE are single points on those structures. optB88-vdW is close kin to rev-vdW-DF2, so their agreement shows little, and RPBE has no dispersion, so it binds large fragments too weakly. A star marks what is adsorbed. Each fragment is alone in its cell on a clean face, where a film that grows is crowded and rough. Energies are electronic, with no zero-point energy unless they say so. The slab is Zr18Si36, with its lowest 30 atoms held, in a cell of 0.92 nm² by 25 Å, with a dipole correction. Its k-mesh is 2×2 shifted for structures and 3×3 for energies, which are extrapolated from a Gaussian smearing of 0.2 eV. Each energy had a search for lower electronic states. rev-vdW-DF2's also tested for a magnet, and the other methods have spin only where it found one. Wavenumbers are with the slab held still, so by the reduced mass the stretch of a bond to one of its atoms is too low, by up to about half where that atom is much the lighter. Reactants and products are each at their lowest found, and apart, from runs that aren't among those timed here. Atoms count as bonded within 1.22 times the sum of their covalent radii plus 0.1 Å, and hollows of different stacking aren't told apart.", "search": "The learned potential PET-MAD began 18 scans and 40 guesses with the bonds half made, and refined the lowest, which it also tried at 24 other places. Another learned potential climbed from 32 copies of the lowest tops. DFT tried 4 of the lowest paths, and a lower one may exist. Moves between sites and conformers are taken to be faster than the step. One calculator jumped between all these structures, which is the likely cause of any warning on its trajectory's energy.", "known_errors": ["Against 15 barriers of small molecules on Ru, Rh, Ir and NiAl, derived from measurements (three are those of functionals that match molecular beams, one of them RPBE), the mean absolute error was 0.41 eV (46% of the mean size) in rev-vdW-DF2, 0.50 (55%) in r²SCAN+rVV10, 0.35 (39%) in optB88-vdW and 0.16 (18%) in RPBE. On average rev-vdW-DF2 put the 7 from the gas 0.56 eV (77%) too low, the 5 splittings on the surface 0.29 eV (31%) too low and the 3 recombinations 0.28 eV (22%) too high. In rev-vdW-DF2, 29 differences between them of over 0.2 eV (0.87 on average) were 58% off, and 86% had the right sign. So rev-vdW-DF2 missed our pass mark (0.2 eV and 25%, with differences under 50% off and 85% right in sign). RPBE met it. Trends between faces are barely tested. No measured case had a halogen, a precursor or a large ligand, or was on Mo or a silicide.", "A random 162 steps were searched again on PET-MAD alone, about three times as hard and from another seed. In rev-vdW-DF2 its top was over 0.1 eV lower (about 14% of a typical barrier) in 24, and that much higher in 11. Only 10 of the lower ones were converged saddles that lead to the products, and those were at most 0.5 eV lower.", "As a test of the program alone, VASP made r²SCAN+rVV10 single points on the same structures for 1099 steps of smaller fragments without spin. Its barriers differed from our DFT code's by a mean 0.004 eV (0.6% of their mean size), and by at most 0.03."], "outcome": "The top is a saddle that was converged on DFT's forces, with a negative curvature along its mode. DFT relaxations from its two sides gave the structures before and after it. Those could stop at 0.05 eV/Å, so either may be a shelf and no true minimum.", "top_above_the_reactants_eV": {"rev-vdW-DF2": 0.48, "r²SCAN+rVV10": 0.65, "optB88-vdW": 0.53, "RPBE": 0.6, "range": "0.17 eV, 30% of their mean size (0.17 eV without RPBE)"}, "reaction_energy_eV": {"rev-vdW-DF2": -0.32, "r²SCAN+rVV10": -0.32, "optB88-vdW": -0.23, "RPBE": -0.24, "range": "0.09 eV, 32% of their mean size (0.09 eV without RPBE)", "signs": "agree"}, "rates": {"about": "By transition-state theory, at kT/h over the highest in free energy of the top and the two sides, with no tunnelling, diffusion or count of equivalent paths. Where two fragments meet, a constant is per site, and is to be multiplied by both coverages. The adsorbate's atoms vibrate harmonically on a rigid slab, with imaginary modes and those under 50 cm⁻¹ raised to that, which understates the entropy of what is loosely bound.", "°C": [200, 300, 400], "forward": {"rev-vdW-DF2_zero_point_change_to_the_top_eV": -0.03, "rev-vdW-DF2_prefactor_over_the_top_at_300_°C_per_s": "2.6e+12", "log10_rate_constant_per_s": {"rev-vdW-DF2": [7.6, 8.5, 9.1], "r²SCAN+rVV10": [5.8, 7.0, 7.8], "optB88-vdW": [7.1, 8.0, 8.7], "RPBE": [6.3, 7.4, 8.2], "range": [1.8, 1.5, 1.3], "range_without_RPBE": [1.8, 1.5, 1.3]}}, "backward": {"rev-vdW-DF2_zero_point_change_to_the_top_eV": -0.01, "rev-vdW-DF2_prefactor_over_the_top_at_300_°C_per_s": "3.8e+12", "log10_rate_constant_per_s": {"rev-vdW-DF2": [4.2, 5.7, 6.7], "r²SCAN+rVV10": [2.4, 4.2, 5.4], "optB88-vdW": [4.6, 6.0, 7.0], "RPBE": [3.8, 5.4, 6.4], "range": [2.2, 1.8, 1.6], "range_without_RPBE": [2.2, 1.8, 1.6]}}}, "in_rev-vdW-DF2": {"apart": {"SiFCH3*": "Si to 2 Si", "SiCH3*": "Si to 3 Si and 2 Zr", "F*": "F to 1 Si and 1 Zr"}, "along_the_path": {"before": {"eV_against_the_top_on_the_structures_mesh": -0.12, "parting_Si5–F6_Å": 1.77, "bonded": "Si to 2 Si and 2 Zr; F to 1 Zr"}, "top": {"eV_against_the_top_on_the_structures_mesh": 0.0, "parting_Si5–F6_Å": 2.2, "bonded": "Si to 3 Si and 2 Zr; F to 1 Zr"}, "after": {"eV_against_the_top_on_the_structures_mesh": -0.08, "parting_Si5–F6_Å": 2.78, "bonded": "Si to 3 Si and 2 Zr; F to 1 Zr"}}, "at_the_top": {"bonds_to_the_slab_Å": {"Si5–Si(s)": [2.4, 2.51, 2.89], "Si5–Zr(s)": [2.89, 3.06], "F6–Zr(s)": [2.1]}, "own_bonds_Å": {"C1–H2": 1.1, "C1–H3": 1.1, "C1–H4": 1.1, "C1–Si5": 1.88, "Si5–F6": 2.2}, "bader_charge_e": -0.52, "bader_charges_e": {"C1": -0.69, "H2": 0.03, "H3": 0.04, "H4": 0.03, "Si5": 0.85, "F6": -0.78}, "work_function_eV": {"clean": 4.95, "with_it": 4.66}, "d_band_centre_of_the_bonded_atoms_when_clean_eV": 1.31, "largest_move_of_a_slab_atom_Å": 0.23, "wavenumbers_cm-1": "125i 86 102 135 146 174 222 244 407 678 726 766 1212 1389 1392 2947 3028 3043", "structure_Å": "C1 0.00 0.00 2.65; H2 -0.70 0.76 3.03; H3 -0.24 -0.96 3.13; H4 1.03 0.30 2.90; Si5 -0.19 -0.14 0.78; F6 -2.23 -0.83 1.21; Si(s) 0.12 -0.26 -2.09; Zr(s) -2.51 -0.65 -0.86; Zr(s) -0.49 2.29 -1.05; Si(s) 1.78 0.77 -0.48; Si(s) -0.13 -2.17 -0.50"}}, "run_times": ["a search for a fragment's poses with the learned potential PET-MAD (60 atoms): 277 s on 16 vCPUs (AMD EPYC).", "a search for a step's saddles with the learned potential PET-MAD (60 atoms): 225 s on 16 vCPUs (Intel Xeon).", "rev-vdW-DF2 search for a saddle and its ends in our DFT code, with the learned potential PET-MAD choosing the steps, 2 runs (60 atoms): 354 to 1,293 s each on 16 vCPUs (AMD EPYC, Intel Xeon).", "rev-vdW-DF2 relaxation of a slab in our DFT code (54 atoms): 18 s on 16 vCPUs (AMD EPYC).", "rev-vdW-DF2 single point on a slab in our DFT code, with a search for lower electronic states, 3 runs (54 to 60 atoms): 11 to 134 s each on 16 vCPUs (AMD EPYC).", "r²SCAN+rVV10 single point on a slab in our DFT code, with a search for lower electronic states, 2 runs (54 to 60 atoms): 51 to 105 s each on 16 vCPUs (AMD EPYC, Intel Xeon).", "optB88-vdW single point on a slab in our DFT code, with a search for lower electronic states, 2 runs (54 to 60 atoms): 27 to 50 s each on 16 vCPUs (AMD EPYC, Intel Xeon).", "RPBE single point on a slab in our DFT code, with a search for lower electronic states, 2 runs (54 to 60 atoms): 16 to 19 s each on 16 vCPUs (AMD EPYC).", "searches for saddles and their ends with a learned potential, and not DFT (60 atoms): 26 s on one shared H100.", "rev-vdW-DF2 force constants of an adsorbate by finite differences in our DFT code (60 atoms): 359 s on 16 vCPUs (AMD EPYC)."]}